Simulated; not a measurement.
{"formula": "YPt2O4", "space_group": "I4_1/a", "property": "electric field gradients and quadrupole couplings", "method": {"name": "r²SCAN", "program": "dft", "known_error": "In our tests on 74 crystals, 83 quadrupole couplings of various elements lay typically 10% from the measured ones, and within 25% four times in five, though small ones can be far off."}, "notes": ["The gradients are for atoms at rest. Vzz is the tensor's principal value of largest size. A coupling is the size of eQVzz/h, for the isotope's tabulated quadrupole moment Q (Stone, IAEA, INDC(NDS)-0833, 2021).", "Spin–orbit coupling is left out, which can move the gradients at and beside Pt. In our tests it moved some heavy elements' by next to nothing, and Bi's in Bi₂Se₃ by over half."], "caution": "Some of these results are doubtful; see the notes after them.", "structure": {"origin_choice": 2, "cell": {"a": 5.781, "c": 10.075}, "sites": [["Y", "4a", 0, 0.25, 0.125], ["Pt", "8d", 0, 0, 0.5], ["O", "16f", 0.1603, 0.0602, 0.3243]], "relaxed_in": "r²SCAN", "starting_structure": "a guess, made by putting other elements into another crystal's structure, and relaxing or resizing it with learned potentials"}, "values": {"sites": {"Y": {"Vzz_1e21_V_per_m2": 5.16, "asymmetry": 0.0}, "Pt": {"Vzz_1e21_V_per_m2": null}, "O": {"Vzz_1e21_V_per_m2": -10.3, "asymmetry": 0.57, "Vzz_axis": "at 88° to its shortest bond (to Pt)", "isotope": "17O", "quadrupole_coupling_size_MHz": 6.4, "highest_NQR_line_MHz": 1.82}}}, "ground_state": {"method": "r²SCAN", "program": "dft", "energy_above_hull_meV_per_atom": 18, "magnetic_order": "none"}, "notes_on_the_results": {"notes": ["In 10²¹ V/m², Vzz comes out as +20.7 (asymmetry 0.46) at Pt. That isn't given as a value, since it's what is left of large parts that cancel, on which our codes have disagreed.", "By Löwdin's projections, O's p orbital along the axis of Vzz holds 1.80 electrons, and the two across it 1.58 each on average. These counts move charge from anions to cations, so they compare only between sites with like neighbours, and to about 0.03 electron. In our tests such counts followed large changes of a gradient, but not always those of about 10%.", "At Y, a coarser mesh of k-points may change the gradient by up to a quarter, or by 0.04 × 10²¹ V/m² where it is small.", "The remaining notes are on the crystal's structure and ground state.", "Spin–orbit coupling takes the ground state's density of states at the Fermi level from 0.28 to 0.22 per eV per atom."]}, "run_times": {"this_property": ["r²SCAN single point with electric field gradients, 2 runs (14 atoms): 8 s (576 k-points) and 11 s (1,152 k-points) on 16 vCPUs (AMD EPYC).", "r²SCAN single point (14 atoms, 576 k-points): 8 s on 16 vCPUs (AMD EPYC).", "Together these used 7.2 vCPU-minutes."]}}